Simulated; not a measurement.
{"what": "The least recoil energy that knocks OH off a surface, as in sputtering and in the ion step of plasma atomic layer etching", "surface": "a rearranged form of amorphous InGaZnO₄ with OH", "kick": "It's given to the group OH, led by its O, along the outward normal. All its atoms get the same velocity, whereas a real collision usually hits one. Of a recoil of the O alone, only 94% would be the motion of the group as a whole, so its threshold could be quite different.", "series": "Other records change the material, its ending, the modifier, its coverage, the kicked atoms or the angle.", "method": "Born–Oppenheimer molecular dynamics in plane-wave PAW DFT, with r²SCAN in VASP, a cutoff of 400 eV and no dipole correction. It has Γ alone, Gaussian smearing of 0.08 eV, whose free energy it follows, and the PAW files Ga_d, H, In_d, O and Zn.", "search": "The kicked atoms are given one common velocity, and the rest start still, at 0 K. Velocity Verlet moves them on VASP's forces, with no thermostat and a time step that keeps each move under about 0.1 Å. As bonds stretch, the electrons are solved again from spin-polarised starts, and a lower state is taken. A trial near the threshold then goes back to about where that state became the lower. The energy that it still gains is added to the outward motion of the kicked atoms and their ligands. A trial ends once the leading atom has turned back, or has come clear, with whatever it carries, by 2.5 Å more than the covalent radii's sum and at least 4 Å, or by 0.8 Å less once it's over the whole slab and pulled by under 0.2 eV/Å. One that does neither in 1.6 ps or 700 steps, or that nears the slab's next image, counts as not leaving. One that is clear counts as leaving if it has energy to spare. That is its kinetic energy along the normal, less the binding that remains and the numerical drift of the total energy, of which a hot molecule, or one with atoms that weren't kicked, is charged only its rise's share. The binding comes from the slab and the fragment calculated apart, each neutral and as it stands. Kicks are tried until one that takes it off and one that doesn't lie within 6%. That assumes that a stronger kick never does less, which can fail where the atom runs into others or can take them with it. Where that seemed likely, a weaker kick was tried too.", "limits": "This is one site and one direction, and counts only the first flight. What leaves is taken to be neutral, and the electrons stay in their lowest state that was found. Their total spin is free to change, which a real flight may be too quick for, and would then cost more. There are no vibrations, which would spread the threshold, and no spin–orbit coupling, which would lower it for a heavy open-shell atom. It isn't the ion energy at which sputtering begins, since an ion passes on only part of its energy, and that has to be turned outwards.", "check_against_measurements": "Three thresholds in r²SCAN were checked against electron-beam damage. A threshold's largest part is the energy to free an atom, which was checked by 24 elements' cohesive energies, without zero-point or spin–orbit terms. In r²SCAN those are a mean of 0.36 eV (6%) off, and the differences between elements 0.51 eV (25%), of which 94% have the right sign. The three thresholds meet the marks that were set beforehand, and those differences miss theirs, of 20%. Neither check has a surface of this sort, so it's unchecked.", "slab": "Ga₁₂In₁₂Zn₁₂H₁₄O₅₅, over 116 Å². The slab was cut from a glass that the learned potential PET-MAD-S 1.6 quenched from the melt, and that r²SCAN+rVV10 relaxed to zero stress. Its lower part is held, and carries three split water molecules. That potential placed the water, and annealed the slab, and r²SCAN+rVV10 then chose among several forms. This is one patch of 1.2 nm² of one glass, whose sites differ from each other and from other patches'. All that, and any count in its name, describes the surface as it was first made. A further search with nothing added, on learned potentials and then in DFT, found a rearranged form, which is the start here. Its energy against the first, in eV a cell, is -0.44 in r²SCAN+rVV10, -0.20 in RPBE and -0.43 in rev-vdW-DF2. Back bonds broken: 3 Ga–O, 2 In–O and 1 Zn–O. New ones: 2 In–O, 1 Ga–O and 1 Zn–O. A real surface needn't have this form. Its lattice is r²SCAN+rVV10's, from our DFT code. Its free atoms were relaxed in r²SCAN in VASP, to a largest force of 0.02 eV/Å.", "threshold_in_r²SCAN": {"eV": 5.2, "between_eV": [5.064, 5.342], "found": "where the spare energy vanishes, by interpolation", "the_O_leaves_just_above_it_as": "OH", "ratio_to_the_frozen_removal_energy": 1.06}, "the_kicked_atoms": {"about": "In r²SCAN, before the kick. Bonds are judged by distance, up to 1.25 times the covalent radii's sum, but none is counted between a compound's cations, and only one for an H on a non-metal. Bader's charges scatter by about 0.1 e between like atoms.", "kicked_mass_Da": 17.0, "depth_of_the_O_under_the_highest_atom_Å": 0.61, "bonds_to_the_rest_Å": {"O–Zn": [1.95, 1.96]}, "bonds_within_the_group_Å": {"O–H": [0.96]}, "Bader_charges_e": {"the_kicked_O": -1.29, "the_whole_group": -0.65, "mean_of_the_atoms_that_hold_it": {"Zn": 1.31}}, "the_slab's_gap_on_these_k_points_eV": 1.93}, "frozen_removal_energy": {"about": "The energy to take the kicked atoms far away with every atom frozen, theirs and the slab's, as single points on the r²SCAN structure. The slab and the free atoms are each neutral, and each the lowest that a few starting spins led to. The other methods start from r²SCAN's electronic states, and only rVV10 has long-range dispersion. Nothing relaxes, so it's more than a desorption energy.", "eV": {"r²SCAN": 4.9, "r²SCAN+rVV10": 4.98, "PBEsol": 4.99, "RPBE": 4.27, "HSE06": 4.84}, "the_methods": "agree that it costs energy", "spread_eV": 0.72, "spread_%_of_r²SCAN's": 14.7, "moments_in_r²SCAN_μB": {"free OH": 1, "the slab that is left": 1.0}}, "trials_in_r²SCAN": [{"kick_eV": 5.064, "outcome": "OH comes clear, but would fall back", "after_fs": 95, "steps_calculated": 65, "highest_rise_of_the_group's_centre_Å": 3.17, "kinetic_energy_along_the_normal_eV": 0.2, "binding_that_remains_eV": 0.22, "spare_eV": -0.16, "gained_by_changes_of_spin_state_eV": 0.01, "drift_of_the_total_energy_%_of_the_kick": 2.8}, {"kick_eV": 5.342, "outcome": "OH leaves", "after_fs": 83, "steps_calculated": 57, "highest_rise_of_the_group's_centre_Å": 3.28, "kinetic_energy_along_the_normal_eV": 0.47, "binding_that_remains_eV": 0.21, "spare_eV": 0.15, "gained_by_changes_of_spin_state_eV": 0.02, "drift_of_the_total_energy_%_of_the_kick": 1.9}, {"kick_eV": 7.161, "outcome": "OH leaves", "after_fs": 49, "steps_calculated": 37, "highest_rise_of_the_group's_centre_Å": 3.13, "kinetic_energy_along_the_normal_eV": 2.38, "binding_that_remains_eV": 0.21, "spare_eV": 2.08, "gained_by_changes_of_spin_state_eV": 0.02, "drift_of_the_total_energy_%_of_the_kick": 1.2}], "the_slowest_flight_that_left": {"about": "In r²SCAN, after the kick of 5.342 eV. The rise, the kinetic energy and the pull are along the normal, for the centre of mass of the kicked atoms with any ligands that hung on them, less any that have broken away. Their moment is that within the PAW spheres, which hold only part of it.", "columns": ["fs", "rise_Å", "kinetic_energy_eV", "the_cell's_potential_energy_eV", "pull_back_eV_per_Å", "moment_μB"], "rows": [[7.12, 0.54, 4.4, 0.96, 2.85, 0.0], [15.27, 1.06, 2.9, 2.35, 2.65, 0.0], [24.27, 1.52, 1.82, 3.37, 2.02, 0.0], [37.77, 2.05, 1.06, 4.24, 0.93, 0.46], [52.77, 2.52, 0.72, 4.51, 0.51, 0.56], [72.27, 3.03, 0.52, 4.72, 0.28, 0.6]], "hardest_pull_eV_per_Å": 2.93, "at_a_rise_of_Å": 0.71, "as_OH_comes_clear": {"angle_from_the_normal_deg": 13, "kinetic_energy_of_its_sideways_motion_eV": 0.02, "kinetic_energy_of_its_rotation_and_vibration_eV": 0.02, "kinetic_energy_of_the_slab_eV": 0.16, "largest_move_of_an_atom_of_the_slab_Å": 0.68}}, "tests_of_the_method": {"The frozen removal energy in r²SCAN on a shifted 2×2 mesh": {"eV": 5.04, "difference_eV": 0.14, "difference_%": 2.8}}, "structure": {"about": "In Å, with atoms counted from 0.", "cell": [[10.829, 0.0, 0.0], [0.318, 10.751, 0.0], [0.0, 0.0, 25.9]], "symbols": ["O", "O", "Zn", "Zn", "O", "In", "In", "O", "O", "O", "Zn", "O", "O", "In", "Ga", "Ga", "O", "O", "O", "O", "O", "Zn", "O", "In", "In", "O", "O", "O", "O", "In", "O", "In", "Zn", "O", "Ga", "Zn", "In", "O", "Zn", "O", "O", "H", "H", "O", "H", "H", "O", "H", "H", "In", "O", "O", "O", "O", "Ga", "O", "O", "Zn", "O", "O", "Ga", "O", "O", "O", "Ga", "Ga", "In", "Zn", "Zn", "In", "In", "Ga", "O", "O", "O", "Ga", "O", "O", "Zn", "Zn", "O", "O", "O", "O", "Ga", "Ga", "Ga", "O", "O", "O", "H", "O", "H", "O", "H", "O", "O", "O", "H", "H", "H", "O", "O", "H", "H"], "positions": [[8.868, 9.608, 3.05], [4.489, 2.702, 5.114], [3.717, 7.121, 3.902], [6.086, 3.032, 4.03], [6.423, 4.947, 3.963], [3.377, 4.463, 5.578], [2.622, 1.39, 5.402], [1.716, 3.176, 5.243], [3.888, 10.652, 4.162], [0.259, 7.92, 5.051], [0.766, 6.134, 4.088], [2.601, 5.678, 4.016], [10.501, 5.272, 5.447], [7.698, 0.346, 4.124], [4.83, 9.322, 5.173], [9.493, 8.29, 4.071], [5.386, 7.717, 4.442], [3.435, 8.628, 6.243], [8.09, 4.944, 6.619], [6.345, 10.305, 5.376], [8.415, 7.617, 5.45], [1.709, 9.127, 5.236], [9.246, 10.39, 5.787], [6.727, 6.307, 5.645], [10.23, 7.105, 6.838], [7.258, 2.042, 5.269], [2.184, 5.177, 7.183], [3.678, 0.929, 7.12], [9.913, 2.411, 6.734], [0.573, 3.853, 6.89], [4.987, 5.459, 6.582], [7.68, 9.351, 6.783], [4.381, 7.154, 7.381], [0.994, 0.127, 5.881], [10.218, 0.599, 6.681], [8.079, 2.971, 6.749], [5.629, 1.426, 6.6], [6.286, 7.765, 7.385], [2.419, 8.978, 7.968], [6.467, 2.804, 7.964], [10.09, 6.826, 2.95], [9.985, 6.903, 2.0], [9.552, 5.044, 5.396], [6.706, 1.677, 2.732], [6.159, 1.301, 2.038], [6.772, 5.285, 3.134], [2.513, 8.651, 3.381], [1.832, 8.44, 2.737], [3.297, 10.146, 3.561], [2.425, 5.419, 9.259], [0.553, 8.55, 7.806], [3.313, 7.399, 8.917], [10.417, 5.455, 8.233], [7.191, 5.736, 9.261], [10.279, 9.298, 9.115], [8.764, 8.286, 8.464], [6.599, 0.105, 8.017], [5.85, 4.64, 8.2], [2.86, 10.203, 9.408], [1.435, 2.176, 8.141], [2.867, 1.166, 8.752], [9.821, 0.312, 8.523], [3.538, 1.926, 10.292], [8.796, 3.019, 9.345], [8.824, 4.899, 8.959], [7.089, 7.561, 9.071], [7.331, 1.418, 9.422], [4.123, 8.656, 10.213], [9.445, 0.598, 12.021], [1.966, 2.465, 11.813], [10.669, 2.162, 9.433], [4.701, 3.299, 10.704], [8.26, 8.071, 11.881], [0.333, 1.186, 11.181], [10.267, 6.476, 12.799], [7.826, 3.718, 11.718], [7.907, 0.057, 10.924], [1.048, 3.897, 10.366], [10.247, 8.362, 12.334], [1.796, 10.187, 11.221], [6.45, 2.773, 10.915], [6.061, 8.579, 10.207], [9.217, 5.021, 10.933], [11.01, 9.125, 10.753], [8.455, 6.3, 12.262], [7.086, 9.451, 11.515], [0.239, 5.175, 11.623], [7.224, 5.091, 12.754], [9.815, -0.738, 13.386], [3.761, 3.611, 12.331], [3.694, 4.536, 12.601], [1.757, 6.204, 11.124], [2.026, 7.105, 11.421], [8.922, 2.467, 12.556], [9.743, 2.909, 12.854], [13.794, 8.586, 11.769], [0.592, 3.797, 12.971], [2.394, 0.601, 12.709], [3.344, 0.401, 12.735], [14.291, 8.76, 12.581], [0.716, 4.147, 13.863], [4.37, 4.637, 9.517], [5.787, 10.017, 12.669], [6.107, 10.72, 13.249], [-0.306, -0.507, 13.999]], "held_atoms": [0, 1, 2, 3, 4, 5, 6, 7, 8, 9, 10, 11, 12, 13, 14, 15, 16, 17, 18, 19, 20, 21, 22, 23, 24, 25, 26, 27, 28, 29, 30, 31, 32, 33, 34, 35, 36, 37, 38, 39, 40, 41, 42, 43, 44, 45, 46, 47, 48], "kicked_atoms": [88, 104], "direction_of_the_kick": [0, 0, 1], "moves_of_over_0.2_Å_by_the_end_of_the_trial_at_5.342_eV": {"O 72": [-0.01, 0.05, 0.21], "O 83": [-0.12, 0.19, 0.21], "O 88": [-0.18, -0.28, 3.27], "H 103": [-0.09, -0.59, 0.31], "H 104": [-0.24, -0.24, 3.34]}}, "run_times": ["r²SCAN relaxation in VASP (105 atoms): 1,172 s on 32 vCPUs (AMD EPYC).", "single point in VASP (r²SCAN), 7 runs (103 to 105 atoms): 103 to 1,089 s each on 32 vCPUs (AMD EPYC, Intel Xeon).", "single points of a free atom or molecule in VASP, in several spin states (r²SCAN), 4 runs (2 atoms): 41 to 69 s each on 16 vCPUs (AMD EPYC, Intel Xeon).", "a leg of a r²SCAN trajectory in VASP, 6 runs (105 atoms): 1,376 to 4,793 s each on 32 vCPUs (AMD EPYC, Intel Xeon).", "single points in VASP (r²SCAN, r²SCAN+rVV10, PBEsol, RPBE), 2 runs (103 to 105 atoms): 203 to 529 s each on 32 vCPUs (AMD EPYC).", "single points of a free atom or molecule in VASP, in several spin states (r²SCAN, r²SCAN+rVV10, PBEsol, RPBE) (2 atoms): 85 s on 16 vCPUs (AMD EPYC).", "r²SCAN single point in VASP, with Bader's charges by critic2 (105 atoms): 168 s on 32 vCPUs (AMD EPYC).", "single points in VASP (r²SCAN, HSE06), 2 runs (103 to 105 atoms): 956 to 1,110 s each on 32 vCPUs (AMD EPYC).", "single points of a free atom or molecule in VASP, in several spin states (r²SCAN, HSE06) (2 atoms): 60 s on 16 vCPUs (AMD EPYC)."]}